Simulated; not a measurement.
{"formula": "Ca6AuSb2", "space_group": "P-62m", "property": "electric field gradients and quadrupole couplings", "method": {"name": "r²SCAN+rVV10", "program": "dft", "known_error": "These runs use's own PAW data, which differ from the ground state's."}, "notes": ["The gradients are for atoms at rest. Vzz is the tensor's principal value of largest size. A coupling is the size of eQVzz/h, for the isotope's tabulated quadrupole moment Q (Stone, IAEA, INDC(NDS)-0833, 2021). A site's number counts its element's sites in the structure's order.", "Spin–orbit coupling is left out, which can move the gradients at and beside Au and Sb. In our tests it moved some heavy elements' by next to nothing, and Bi's in Bi₂Se₃ by over half."], "caution": "Some of these results are doubtful; see the notes after them.", "structure": {"cell": {"a": 8.257, "c": 4.57}, "sites": [["Ca", "3f", 0.4084, 0, 0], ["Ca", "3g", 0.7527, 0, 0.5], ["Au", "1a", 0, 0, 0], ["Sb", "2d", "1/3", "2/3", 0.5]], "relaxed_in": "r²SCAN+rVV10", "starting_structure": "a calculated one from the Alexandria database"}, "values": {"sites": {"Ca1": {"Vzz_1e21_V_per_m2": 0.48, "asymmetry": 0.19, "isotope": "43Ca", "quadrupole_coupling_size_MHz": 0.47, "highest_NQR_line_MHz": 0.1}, "Ca2": {"Vzz_1e21_V_per_m2": 1.96, "asymmetry": 0.15, "isotope": "43Ca", "quadrupole_coupling_size_MHz": 1.93, "highest_NQR_line_MHz": 0.412}, "Au": {"Vzz_1e21_V_per_m2": 25.4, "asymmetry": 0.0, "Vzz_axis": "along c", "isotope": "197Au", "quadrupole_coupling_size_MHz": 336, "highest_NQR_line_MHz": 168}, "Sb": {"Vzz_1e21_V_per_m2": 0.87, "asymmetry": 0.0, "isotope": "121Sb", "quadrupole_coupling_size_MHz": 11.4, "highest_NQR_line_MHz": 3.43}}}, "ground_state": {"method": "r²SCAN+rVV10", "program": "dft", "energy_above_hull_meV_per_atom": 19, "magnetic_order": "none"}, "notes_on_the_results": {"notes": ["By Löwdin's projections in the DFT code, Au's d orbitals hold 9.61 electrons, and dxy + dx²−y² − (dxz + dyz)/2 − dz² is +0.02, with z along the axis of Vzz. These counts move charge from anions to cations, so they compare only between sites with like neighbours, and to about 0.03 electron. A positive imbalance makes Vzz more positive, but uneven p orbitals, which aren't counted, often outweigh it.", "The gradient at Au is less sure than the known error says. Those of linear gold(I) were 11 to 38% too small, and those of square-planar gold(III) up to 1.9 mm/s off, most of all where the measured one is near zero.", "At Ca1, Ca2 and Sb, a coarser mesh of k-points may change the gradient by up to a quarter, or by 0.04 × 10²¹ V/m² where it is small."]}, "run_times": {"this_property": ["r²SCAN+rVV10 single point with electric field gradients (9 atoms, 1,800 k-points): 2.7 min on 4 vCPUs (Intel Xeon).", "r²SCAN+rVV10 single point with electric field gradients on a coarser k-mesh as a check (9 atoms, 896 k-points): 2.0 min on 4 vCPUs (Intel Xeon).", "r²SCAN+rVV10 single point (9 atoms, 396 k-points): 41 s on 4 vCPUs (AMD EPYC).", "Together these used 22 vCPU-minutes."]}}